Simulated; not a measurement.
{"formula": "Ba2BiV2O7(PO4)", "space_group": "P2_1/c", "property": "electric field gradients and quadrupole couplings", "method": {"name": "r²SCAN", "program": "dft", "known_error": "In our tests on 74 crystals, 83 quadrupole couplings of various elements lay typically 10% from the measured ones, and within 25% four times in five, though small ones can be far off."}, "notes": ["The gradients are for atoms at rest. Vzz is the tensor's principal value of largest size. A coupling is the size of eQVzz/h, for the isotope's tabulated quadrupole moment Q (Stone, IAEA, INDC(NDS)-0833, 2021, and for Bi arXiv:2503.19488). A site's number counts its element's sites in the structure's order. The gradients are calculated with harder PAW data than usual, which can change the gradients at elements other than Bi by about a tenth.", "Spin–orbit coupling is left out, which can move the gradients at and beside Bi. In our tests it moved some heavy elements' by next to nothing, and Bi's in Bi₂Se₃ by over half.", "The remaining notes are on the crystal's structure and ground state.", "With spin–orbit coupling a gap in r²SCAN is usually too narrow, so it needn't be nearer the real one than the gap without."], "caution": "Some of these results are doubtful; see the notes after them.", "structure": {"cell": {"a": 12.272, "b": 7.726, "c": 10.928, "beta": 103.06}, "sites": [["Ba", "4e", 0.0538, 0.2473, 0.3891], ["Ba", "4e", 0.2784, 0.732, 0.9454], ["Bi", "4e", 0.4966, 0.5007, 0.72], ["V", "4e", 0.1843, 0.0175, 0.174], ["V", "4e", 0.1879, 0.02, 0.6708], ["P", "4e", 0.4053, 0.246, 0.4779], ["O", "4e", 0.1103, 0.5582, 0.7728], ["O", "4e", 0.1149, 0.5596, 0.0355], ["O", "4e", 0.1219, 0.5565, 0.533], ["O", "4e", 0.1274, 0.5554, 0.2812], ["O", "4e", 0.1694, 0.2488, 0.1674], ["O", "4e", 0.3013, 0.1362, 0.4502], ["O", "4e", 0.3158, 0.569, 0.7167], ["O", "4e", 0.3207, 0.5606, 0.1954], ["O", "4e", 0.3835, 0.0579, 0.9791], ["O", "4e", 0.4796, 0.2161, 0.378], ["O", "4e", 0.4846, 0.2037, 0.6103]], "relaxed_in": "r²SCAN", "starting_structure": "a calculated one from the Materials Project"}, "values": {"sites": {"Ba1": {"Vzz_1e21_V_per_m2": -7.73, "asymmetry": 0.32, "isotope": "137Ba", "quadrupole_coupling_size_MHz": 44.1, "highest_NQR_line_MHz": 22.4}, "Ba2": {"Vzz_1e21_V_per_m2": 6.05, "asymmetry": 0.84, "isotope": "137Ba", "quadrupole_coupling_size_MHz": 34.5, "highest_NQR_line_MHz": 19.2}, "Bi": {"Vzz_1e21_V_per_m2": -25.3, "asymmetry": 0.07, "Vzz_axis": "towards a neighbouring O", "isotope": "209Bi", "quadrupole_coupling_size_MHz": 258, "highest_NQR_line_MHz": 43.0}, "V1": {"Vzz_1e21_V_per_m2": 2.14, "asymmetry": 0.92, "isotope": "51V", "quadrupole_coupling_size_MHz": 2.69, "highest_NQR_line_MHz": 0.524}, "V2": {"Vzz_1e21_V_per_m2": 2.14, "asymmetry": 0.88, "isotope": "51V", "quadrupole_coupling_size_MHz": 2.7, "highest_NQR_line_MHz": 0.53}, "P": {"Vzz_1e21_V_per_m2": -4.19, "asymmetry": 0.47}, "O1": {"Vzz_1e21_V_per_m2": -2.0, "asymmetry": 0.61, "isotope": "17O", "quadrupole_coupling_size_MHz": 1.24, "highest_NQR_line_MHz": 0.35}, "O2": {"Vzz_1e21_V_per_m2": -2.06, "asymmetry": 0.66, "isotope": "17O", "quadrupole_coupling_size_MHz": 1.27, "highest_NQR_line_MHz": 0.357}, "O3": {"Vzz_1e21_V_per_m2": 1.54, "asymmetry": 0.9, "isotope": "17O", "quadrupole_coupling_size_MHz": 0.951, "highest_NQR_line_MHz": 0.255}, "O4": {"Vzz_1e21_V_per_m2": 1.6, "asymmetry": 0.92, "isotope": "17O", "quadrupole_coupling_size_MHz": 0.993, "highest_NQR_line_MHz": 0.266}, "O5": {"Vzz_1e21_V_per_m2": 3.78, "asymmetry": 0.19, "isotope": "17O", "quadrupole_coupling_size_MHz": 2.34, "highest_NQR_line_MHz": 0.697}, "O6": {"Vzz_1e21_V_per_m2": 7.88, "asymmetry": 0.16, "isotope": "17O", "quadrupole_coupling_size_MHz": 4.88, "highest_NQR_line_MHz": 1.46}, "O7": {"Vzz_1e21_V_per_m2": 4.4, "asymmetry": 0.52, "isotope": "17O", "quadrupole_coupling_size_MHz": 2.72, "highest_NQR_line_MHz": 0.779}, "O8": {"Vzz_1e21_V_per_m2": 4.3, "asymmetry": 0.51, "isotope": "17O", "quadrupole_coupling_size_MHz": 2.66, "highest_NQR_line_MHz": 0.762}, "O9": {"Vzz_1e21_V_per_m2": 7.72, "asymmetry": 0.39, "isotope": "17O", "quadrupole_coupling_size_MHz": 4.78, "highest_NQR_line_MHz": 1.4}, "O10": {"Vzz_1e21_V_per_m2": 8.42, "asymmetry": 0.48, "isotope": "17O", "quadrupole_coupling_size_MHz": 5.21, "highest_NQR_line_MHz": 1.5}, "O11": {"Vzz_1e21_V_per_m2": 8.76, "asymmetry": 0.32, "isotope": "17O", "quadrupole_coupling_size_MHz": 5.42, "highest_NQR_line_MHz": 1.59}}}, "ground_state": {"method": "r²SCAN", "program": "dft", "energy_above_hull_meV_per_atom": 7, "magnetic_order": "none"}, "notes_on_the_results": {"notes": ["Among the atoms of Bi, Vzz lies along 2 different directions.", "By Löwdin's projections, Bi's p orbital along the axis of Vzz holds 0.49 electrons, and the two across it 0.47 each on average. These counts move charge from anions to cations, so they compare only between sites with like neighbours, and to about 0.03 electron. In our tests an imbalance of under 0.2 electron followed the gradient poorly.", "Where the asymmetry is near 1, Vzz's sign and axis say little.", "The remaining notes are on the crystal's structure and ground state.", "The ground state's band edges weren't searched for again with spin–orbit coupling, so its gap with that may be too wide.", "Without spin–orbit coupling, a wide gap in r²SCAN of an oxide of Bi is typically within about 10% of the measured edge of absorption."]}, "run_times": {"this_property": ["r²SCAN single point with electric field gradients (68 atoms, 50 k-points, 800 eV cutoff): 4.1 min on 16 vCPUs (Intel Xeon).", "r²SCAN single point (68 atoms, 50 k-points): 54 s on 16 vCPUs (AMD EPYC).", "Together these used 81 vCPU-minutes."]}}